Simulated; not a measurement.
{"formula": "CaYCuTe3", "space_group": "Cmcm", "property": "electric field gradients and quadrupole couplings", "method": {"name": "r²SCAN+rVV10", "program": "dft", "known_error": "In our tests on 74 crystals, 83 quadrupole couplings of various elements lay typically 10% from the measured ones, and within 25% four times in five, though small ones can be far off."}, "notes": ["The gradients are for atoms at rest. Vzz is the tensor's principal value of largest size. A coupling is the size of eQVzz/h, for the isotope's tabulated quadrupole moment Q (Stone, IAEA, INDC(NDS)-0833, 2021). A site's number counts its element's sites in the structure's order.", "Spin–orbit coupling is left out, which can move the gradients at and beside Te. In our tests it moved some heavy elements' by next to nothing, and Bi's in Bi₂Se₃ by over half.", "The remaining notes are on the crystal's structure and ground state.", "r²SCAN+rVV10 puts Cu's and Ag's filled d levels too high, so such a compound's gap is typically 0.6 to 1.1 eV too narrow, and can close.", "With spin–orbit coupling a gap in r²SCAN+rVV10 is usually too narrow, so it needn't be nearer the real one than the gap without."], "caution": "Some of these results are doubtful; see the notes after them.", "values": {"sites": {"Ca": {"Vzz_1e21_V_per_m2": -1.31, "asymmetry": 0.25, "isotope": "43Ca", "quadrupole_coupling_size_MHz": 1.3, "highest_NQR_line_MHz": 0.276}, "Y": {"Vzz_1e21_V_per_m2": 0.91, "asymmetry": 0.89}, "Cu": {"Vzz_1e21_V_per_m2": 0.79, "asymmetry": 0.45, "Vzz_axis": "along a", "isotope": "63Cu", "quadrupole_coupling_size_MHz": 4.19, "highest_NQR_line_MHz": 2.16}, "Te1": {"Vzz_1e21_V_per_m2": -10.6, "asymmetry": 0.33}, "Te2": {"Vzz_1e21_V_per_m2": 11.6, "asymmetry": 0.03}}}, "structure": {"cell": {"a": 4.232, "b": 14.117, "c": 11.276}, "sites": [["Ca", "4c", 0, 0.2402, 0.25], ["Y", "4a", 0, 0, 0], ["Cu", "4c", 0, 0.5264, 0.25], ["Te", "4c", 0, 0.9127, 0.25], ["Te", "8f", 0, 0.3555, 0.5709]], "relaxed_in": "r²SCAN+rVV10", "starting_structure": "a calculated one from the Alexandria database"}, "ground_state": {"method": "r²SCAN+rVV10", "program": "dft", "energy_above_hull_meV_per_atom": 16, "magnetic_order": "none"}, "notes_on_the_results": {"notes": ["By Löwdin's projections, Cu's d orbitals hold 9.83 electrons, and dxy + dx²−y² − (dxz + dyz)/2 − dz² is −0.01, with z along the axis of Vzz. These counts move charge from anions to cations, so they compare only between sites with like neighbours, and to about 0.03 electron. A positive imbalance makes Vzz more positive, but uneven p orbitals, which aren't counted, often outweigh it.", "Where the asymmetry is near 1, Vzz's sign and axis say little."]}, "run_times": {"this_property": ["r²SCAN+rVV10 single point with electric field gradients (12 atoms, 108 k-points): 33 s on 4 vCPUs (AMD EPYC).", "r²SCAN+rVV10 single point (12 atoms, 108 k-points): 45 s on 4 vCPUs (AMD EPYC).", "Together these used 5.2 vCPU-minutes."]}}